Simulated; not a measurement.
{"formula": "CsSiHTeSe", "space_group": "Cm", "property": "refractive index and optical absorption", "method": {"name": "r²SCAN+rVV10 by independent particles, moved to HSE06's gap, without excitons, local fields, phonons or spin–orbit coupling", "program": "dft", "known_error": "In our tests on 54 crystals with direct gaps over 1.2 eV, it missed the refractive index measured below the gap by 3% on average, while Abbe numbers were about a quarter too high, and absorption near the edge was often only half the measured."}, "notes": ["If p, d or f levels of Te form a band edge, spin–orbit coupling mixes them, which can brighten a weak or forbidden transition, though not one that parity forbids, and can shrink the spread between polarisations.", "The onsets share the error of HSE06's gap. In our tests on 150 semiconductors to which it gave 1 to 4 eV, HSE06 missed the measured gap by 0.3 eV on average, and was up to about 1 eV too narrow in ionic ones.", "Coordinates of k are in the reciprocal axes of the conventional cell.", "The remaining notes are on the crystal's structure and ground state.", "The gap in r²SCAN+rVV10 is typically 20 to 30% too narrow, by our tests."], "caution": "The crystal's structure or ground state is in some doubt; see the notes after the results.", "structure": {"cell": {"a": 15.603, "b": 4.009, "c": 5.347, "beta": 114.53}, "sites": [["Cs", "2a", 0, 0, 0], ["Si", "2a", 0.2682, 0, 0.1485], ["H", "2a", 0.2099, 0, 0.3101], ["Te", "2a", 0.7043, 0, 0.814], ["Se", "2a", 0.4188, 0, 0.4031]], "relaxed_in": "r²SCAN+rVV10", "starting_structure": "a calculated one from the Alexandria database"}, "values": {"refractive_index_at_long_wavelengths": 2.2, "electronic_permittivity": 4.84, "refractive_index_at_589_nm": 2.48, "refractive_index_at_589_nm_by_polarisation": {"at 31° from c": 2.05, "at 55° from a": 2.44, "along b": 2.88}, "birefringence_at_long_wavelengths": 0.355, "birefringence_at_589_nm": 0.831, "abbe_number": null, "onset_of_direct_absorption_at_1_per_μm_eV": 2.08, "onset_above_band_gap_eV": 0.17, "onset_of_direct_absorption_at_10_per_μm_eV": 3.76, "direct_absorption_at_589_nm_per_μm": 1.8, "efficiency_of_an_ideal_solar_cell_0.5_μm_thick_by_direct_absorption_percent": 17.2}, "ground_state": {"method": "r²SCAN+rVV10", "program": "dft", "energy_above_hull_meV_per_atom": 44, "magnetic_order": "none"}, "notes_on_the_results": {"notes": ["Every transition is moved up by 0.49 eV, which makes the least direct gap 2.08 eV, as in HSE06. The band gap in HSE06 is 1.91 eV, and without phonons nothing is absorbed between the two.", "The transition across r²SCAN+rVV10's least direct gap, at the zone-boundary point k = (0, 0, 0.5), is weak: its Kane energy 2|p|²/m is 0.69 eV, as a mean over polarisations. The first transition at that point whose mean Kane energy is 1 eV or more lies 2.18 eV higher.", "Some polarisation reaches 1 per μm at 2.08 eV, and at 2.78 eV all of them do, a spread of 0.70 eV. The first polarisation lies along b and the last at 13° from a, 90° apart.", "Up to 9 eV, the mean ε₂, smoothed by 0.1 eV, has peaks of 0.82 at 2.3 eV, 6.6 at 4.7 eV and 7.3 at 6.8 eV.", "Light of 589 nm lies above the direct gap, so the index there is the real part of a complex one, which we haven't tested and which can change fast with the wavelength. The mean index doesn't rise from 656 nm to 486, where it is 2.35 and 2.30, so it has no Abbe number.", "Sunlight (AM1.5G) offers 16.6 mA/cm² above the band gap of 1.91 eV, of which a film 500 nm thick on a mirror, with no reflection at its front, absorbs 11.6 by direct transitions. With only the radiative loss of a perfect absorber with that gap, a film's efficiency would be 17.2%.", "The remaining notes are on the crystal's structure and ground state.", "The crystal's relaxation moved far from the starting structure."]}, "run_times": {"this_property": ["HSE06 single point with band energies (5 atoms, 135 k-points, bands at 6 k-points): 9 s on 16 vCPUs (AMD EPYC).", "r²SCAN+rVV10 single point with independent-particle optics (5 atoms, 120 k-points, 51 bands, k·p interpolation between the k-points): 58 s on 4 vCPUs (Intel Xeon).", "r²SCAN+rVV10 single point with independent-particle optics (5 atoms, 120 k-points, 1 k-point for the optics, 11 empty bands): 32 s on 4 vCPUs (Intel Xeon).", "Together these used 8.4 vCPU-minutes."]}}